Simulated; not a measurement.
{"formula": "K2SnCl4·H2O", "space_group": "Pnma", "property": "surface energy and band edges", "of": {"face": "(1 0 0)", "termination": "2 Cl, with H at 0.24 Å, Sn at 0.53 Å, HO at 1.23 Å and 2 K at 2.90 Å beneath it as cut"}, "method": {"name": "r²SCAN on a slab, with HSE06 for the band edges that are marked so", "program": "dft", "known_error": "In our tests on ten faces, ionisation energies were on average 0.4 eV off in HSE06 and 0.8 in r²SCAN, and up to 1.1 and 1.7 too low (MgO), and seven faces' affinities 0.3 and 0.4 eV off on average, and up to 0.9 and 1.2; the surface energy is untested."}, "notes": ["The band edges are the crystal's own, and leave out the face's states in the gap.", "The cut isn't flat, but goes round some atoms.", "The slab is bare and stoichiometric. A learned potential (PET-OMat) chose its cut and starting positions, from which r²SCAN relaxed it, with its middle held. A reconstruction may have been missed.", "The values leave out spin–orbit coupling.", "The remaining notes are on the crystal's structure and ground state.", "The gap in r²SCAN is typically 20 to 30% too narrow, by our tests."], "caution": "Some of these results are doubtful; see the notes after them.", "values": {"surface_energy_J_per_m2": 0.21, "ionisation_energy_eV": 6.3, "electron_affinity_eV": 2.15, "ionisation_energy_hse06_eV": 6.66, "electron_affinity_hse06_eV": 1.96, "gap_at_face_eV": 4.0, "filled_surface_states_above_valence_top_eV": 0.15, "tensile_surface_stress_averaged_over_directions_N_per_m": 0.2, "outer_atoms_move_out_from_slab_middle_A": {"Cl": -0.03}}, "structure": {"cell": {"a": 11.996, "b": 9.142, "c": 8.309}, "sites": [["K", "8d", 0.1856, 0.0189, 0.1411], ["Sn", "4c", 0.012, 0.25, 0.4923], ["O", "4c", 0.0434, 0.25, 0.0568], ["H", "4c", 0.0482, 0.25, 0.9405], ["H", "4c", 0.4639, 0.25, 0.4201], ["Cl", "4c", 0.27, 0.25, 0.4088], ["Cl", "4c", 0.3068, 0.25, 0.9024], ["Cl", "8d", 0.0564, 0.0544, 0.7062]], "relaxed_in": "r²SCAN", "starting_structure": "a measured one from the Crystallography Open Database", "slab": {"atoms": 80, "thickness_A": 24.0, "surface_cell": {"a": 8.31, "b": 9.14, "gamma": 90.0}}}, "ground_state": {"method": "r²SCAN", "program": "dft", "energy_above_hull_meV_per_atom": 0, "magnetic_order": "none"}, "notes_on_the_results": {"notes": ["Relaxing moves H atoms by up to 1.1 Å, so the values are of a face that has rearranged, and may no longer end as it was cut.", "The cut breaks 5.3 K–Cl (3.21 Å) and 2.6 Sn–Cl (3.17 Å) bonds per nm², besides 2.6 H–Cl (2.33 Å) contacts, for the two new faces together.", "Another cut of this face, which the learned potential puts about as low or lower, wasn't calculated to the end or failed a check."]}, "run_times": {"this_property": ["The learned potential PET-OMat, first guess at the structure, which DFT may not use (40 atoms): 11 s on 4 vCPUs (Intel Xeon).", "The learned potential PET-OMat, screening and relaxations of candidate slabs, 4 runs: from 2.9 min (at most 128 atoms, 1 face) to 17 min (at most 128 atoms, 13 faces) on 16 vCPUs, summing to 31 min.", "r²SCAN relaxation in a fixed cell, 9 runs (4 k-points, cell with vacuum): from 31 s (40 atoms, 7 steps) to 1.7 min (120 atoms, 7 steps) on 16 vCPUs (AMD EPYC), summing to 11 min.", "r²SCAN single point, 14 runs: from 11 s (40 atoms, 3×3×3 k-mesh) to 72 s (120 atoms, 6 k-points, cell with vacuum) on 16 vCPUs, summing to 7.4 min.", "r²SCAN single point, 3 runs (40 atoms): from 29 s (18 k-points) to 35 s (4 k-points, cell with vacuum) on 4 vCPUs (AMD EPYC), summing to 95 s.", "r²SCAN single point with band energies, 4 runs (cell with vacuum): from 59 s (80 atoms, 9 k-points, bands at 14 k-points) to 2.5 min (120 atoms, 6 k-points, bands at 12 k-points) on 16 vCPUs (AMD EPYC), summing to 7.3 min.", "r²SCAN single point with band energies (40 atoms, 8 k-points, bands at 1 k-point): 21 s on 4 vCPUs (AMD EPYC).", "HSE06 single point with band energies (40 atoms, 8 k-points, bands at 4 k-points): 34 s on 32 vCPUs (AMD EPYC).", "HSE06 single point, 4 runs (cell with vacuum): from 56 s (40 atoms, 4 k-points) to 3.0 min (80 atoms, 4 k-points) on 16 vCPUs (AMD EPYC), summing to 8.0 min.", "Together these used 18 vCPU-hours.", "These runs were for 5 cuts of its faces together."]}}